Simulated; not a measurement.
{"formula": "La(SH)S", "space_group": "P2_1/m", "property": "refractive index and optical absorption", "method": {"name": "r²SCAN by independent particles, moved to HSE06's gap, without excitons, local fields, phonons or spin–orbit coupling", "program": "dft", "known_error": "In our tests on 54 crystals with direct gaps over 1.2 eV, it missed the refractive index measured below the gap by 3% on average, while Abbe numbers were about a quarter too high, and absorption near the edge was often only half the measured."}, "notes": ["r²SCAN misplaces the f levels of La, so the transitions from or to them are unreliable.", "The onsets share the error of HSE06's gap. In our tests on 150 semiconductors to which it gave 1 to 4 eV, HSE06 missed the measured gap by 0.3 eV on average, and was up to about 1 eV too narrow in ionic ones.", "The remaining notes are on the crystal's structure and ground state.", "The gap in r²SCAN is typically 20 to 30% too narrow, by our tests."], "values": {"refractive_index_at_long_wavelengths": 2.23, "electronic_permittivity": 4.99, "refractive_index_at_589_nm": 2.34, "refractive_index_at_589_nm_by_polarisation": {"perpendicular to the ab plane": 2.28, "along b": 2.33, "along a": 2.4}, "birefringence_at_long_wavelengths": 0.099, "birefringence_at_589_nm": 0.122, "abbe_number": 16, "onset_of_direct_absorption_at_1_per_μm_eV": 3.63, "onset_above_band_gap_eV": 0.23, "onset_of_direct_absorption_at_10_per_μm_eV": 3.99, "direct_absorption_at_589_nm_per_μm": 0, "efficiency_of_an_ideal_solar_cell_0.5_μm_thick_by_direct_absorption_percent": 0.9}, "structure": {"cell": {"a": 5.568, "b": 4.491, "c": 7.571, "beta": 108.72}, "sites": [["La", "2e", 0.1724, 0.25, 0.3165], ["H", "2e", 0.5123, 0.25, 0.9269], ["S", "2e", 0.7261, 0.25, 0.4329], ["S", "2e", 0.7584, 0.25, 0.9395]], "relaxed_in": "r²SCAN", "starting_structure": "a calculated one, made by putting other elements into a structure from the Materials Project or the Crystallography Open Database and relaxing it with the learned potential PET-OMat"}, "ground_state": {"method": "r²SCAN", "program": "dft", "energy_above_hull_meV_per_atom": 6, "magnetic_order": "none"}, "notes_on_the_results": {"notes": ["Every transition is moved up by 0.59 eV, which makes the least direct gap 3.42 eV, as in HSE06. That is also its band gap, to within 0.02 eV.", "The transition across r²SCAN's least direct gap, at Γ, is forbidden or nearly so: its Kane energy 2|p|²/m is under 0.01 eV. The first transition at that point whose mean Kane energy is 1 eV or more lies 0.54 eV higher.", "Some polarisation reaches 1 per μm at 3.58 eV, and at 3.75 eV all of them do, a spread of 0.17 eV. The first polarisation lies at 7° from a and the last at 3° from c, 76° apart.", "Up to 10 eV, the mean ε₂, smoothed by 0.1 eV, has peaks of 6.3 at 4.8 eV and 7.5 at 7.4 eV."]}, "run_times": {"this_property": ["HSE06 single point with band energies (8 atoms, 60 k-points, bands at 5 k-points): 14 s on 16 vCPUs (AMD EPYC).", "r²SCAN single point with independent-particle optics (8 atoms, 100 k-points, 50-point k-mesh for the optics, 83 bands, k·p interpolation between the k-points): 42 s on 4 vCPUs (AMD EPYC).", "r²SCAN single point with independent-particle optics (8 atoms, 100 k-points, 1 k-point for the optics, 40 empty bands): 14 s on 4 vCPUs (AMD EPYC).", "Together these used 7.5 vCPU-minutes."]}}